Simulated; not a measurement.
{"formula": "La2NCl3", "space_group": "Ibam", "property": "effective masses", "method": {"name": "r²SCAN without spin–orbit coupling or phonons, as the bare bands' conductivity masses, averaged over each edge's carriers at 300 K", "program": "The DFT code and BoltzTraP2 26.3.1", "known_error": "In our tests against HSE06 with spin–orbit coupling, r²SCAN's mean masses were 8% off for the electrons of 12 semiconductors and 13% off for the holes of nine, which were mostly too light."}, "notes": ["A carrier's mass is the harmonic mean over directions.", "The distance to the next band is the least at one k-point, among the states within 0.1 eV of the edge.", "The remaining notes are on the crystal's structure and ground state.", "The gap of a halide in r²SCAN is typically 25 to 35% too narrow, by our tests."], "caution": "The crystal's structure or ground state is in some doubt; see the notes after the results.", "structure": {"cell": {"a": 6.946, "b": 13.829, "c": 6.171}, "sites": [["La", "8j", 0.177, 0.0937, 0], ["N", "4a", 0, 0, 0.25], ["Cl", "4b", 0.5, 0, 0.25], ["Cl", "8j", 0.1886, 0.8031, 0]], "relaxed_in": "r²SCAN", "starting_structure": "a calculated one from the Materials Project"}, "values": {"electron_mass_mₑ": 1.7, "electron_masses_by_direction_mₑ": {"along a": 0.89, "along c": 2.6, "along b": 3.8}, "electron_density_of_states_mass_mₑ": 2.1, "effective_density_of_conduction_states_at_300_K_per_cm3": 7.8e+19, "conduction_bottom_at": "Γ", "distance_to_the_next_conduction_band_eV": 0.0, "hole_mass_mₑ": 2.3, "hole_masses_by_direction_mₑ": {"along b": 1.7, "along a": 2.1, "along c": 4.2}, "hole_density_of_states_mass_mₑ": 2.2, "effective_density_of_valence_states_at_300_K_per_cm3": 8e+19, "valence_top_at": "Γ", "distance_to_the_next_valence_band_eV": 0.06}, "ground_state": {"method": "r²SCAN", "program": "dft", "energy_above_hull_meV_per_atom": 0, "magnetic_order": "none"}, "notes_on_the_results": {"notes": ["The remaining notes are on the crystal's structure and ground state.", "Learned potentials relaxed some other structures of this formula and put them higher, and DFT didn't calculate them, so one may still be lower."]}, "run_times": {"this_property": ["r²SCAN single point with band energies (12 atoms, 32 k-points, bands at 40 k-points): 8 s on 4 vCPUs (AMD EPYC).", "r²SCAN single point with band energies, 4 runs (12 atoms, 32 k-points): from 15 s (bands at 197 k-points) to 18 s (bands at 320 k-points) on 16 vCPUs (AMD EPYC), summing to 65 s.", "BoltzTraP2, band interpolation and Boltzmann transport (12 atoms, 10 bands, 445 irreducible k-points): 6 s on 4 vCPUs (Intel Xeon).", "Together these used 18 vCPU-minutes."]}}